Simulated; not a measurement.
{"formula": "Mg30CdZnO32", "space_group": "P4/mmm", "property": "phonon spectrum", "method": {"name": "harmonic phonons by finite displacements in r²SCAN", "program": "The DFT code for the forces and phonopy 4.13 for the interpolation, with our own scripts for the force constants and sums", "known_error": "In our tests of r²SCAN on insulators without moments, the highest optical frequency at Γ, without any longitudinal shift, was typically 1.3% from the measured one (91 crystals) and the entropy at 298 K 1.2% (62), with nine in ten within about 6 and 4%, but one soft polar mode was 30% too low."}, "notes": ["The force constants are from frozen waves at 6 distinct wavevectors, on a superlattice that is at least 16 Å across.", "The LO–TO splitting is from Born charges and ε∞ found by perturbation theory with r²SCAN.", "The optical frequencies at Γ are without the shift of the longitudinal modes.", "The sums over the modes are given whether or not the crystal survives to each temperature, and leave out anharmonicity and thermal expansion.", "But for a few atoms, the crystal's cell is nearly 32 copies of a smaller one.", "The smaller cell's bands and phonon branches are folded into this one's zone, so a gap may be direct, or a state or mode lie at Γ, only by that folding.", "An instability between the calculated wavevectors could be missed, as could a weak one to a uniform strain.", "The Debye temperature is that of a Debye spectrum with the same mean frequency, and can lie far from the usual one, which rests on the sound waves.", "The dispersion's lines are in the reciprocal axes of the conventional cell, and run from Γ up to the wave that doubles the primitive cell. A point with * is interpolated, which is least sure for the lowest branches, and can make a real mode imaginary. At ζ = 0 the longitudinal modes have their shift for that direction. Only the lowest and the highest modes are listed, and … stands for the rest.", "The remaining notes are on the crystal's structure and ground state.", "The gap in r²SCAN is typically 20 to 30% too narrow, by our tests."], "values": {"has_imaginary_modes": false, "highest_frequency_cm-1": 718, "optical_frequencies_at_gamma_cm-1": [140, 145, 145, 168, 168, 169, 212, 215, 215, 217, 217, 217, 220, 231, 231, 243, 243, 248, 254, 255, 255, 255, 256, 258, 260, 260, 261, 267, 267, 268, 269, 269, 275, 275, 279, 287, 287, 288, 288, 288, 306, 314, 314, 314, 315, 316, 316, 316, 316, 317, 317, 319, 319, 320, 323, 323, 323, 334, 335, 338, 338, 339, 340, 340, 340, 341, 345, 345, 345, 345, 345, 352, 353, 353, 353, 356, 357, 357, 357, 359, 359, 359, 367, 367, 368, 369, 370, 371, 371, 373, 373, 374, 383, 383, 384, 392, 392, 392, 392, 392, 393, 397, 400, 400, 400, 402, 404, 404, 405, 409, 409, 411, 412, 412, 412, 413, 414, 414, 415, 415, 419, 419, 419, 419, 421, 421, 421, 437, 439, 439, 439, 439, 441, 444, 447, 447, 448, 449, 449, 450, 450, 451, 452, 466, 467, 471, 472, 472, 486, 486, 486, 494, 494, 495, 495, 496, 497, 521, 523, 523, 542, 542, 543, 543, 566, 567, 567, 571, 575, 575, 581, 581, 582, 584, 584, 584, 584, 584, 585, 587, 600, 600, 611, 612, 612, 616, 637, 638, 653], "highest_longitudinal_frequency_at_gamma_cm-1": 713, "frequencies_at_zone_boundary_cm-1": {"Z": [105, 105, 120, 120, 146, 150, 160, 160, 173, 187, 187, 195, 222, 223, 223, 226, 229, 229, 229, 248, 254, 254, 255, 257, 259, 261, 261, 262, 263, 263, 263, 269, 270, 270, 274, 274, 279, 279, 283, 283, 283, 286, 290, 290, 292, 293, 294, 296, 296, 299, 302, 309, 310, 310, 313, 320, 320, 323, 323, 325, 331, 338, 340, 344, 344, 347, 347, 352, 352, 353, 355, 357, 357, 357, 358, 358, 359, 360, 362, 362, 363, 363, 364, 364, 367, 370, 370, 373, 376, 383, 383, 385, 385, 387, 388, 388, 389, 389, 390, 392, 392, 395, 395, 395, 395, 395, 397, 399, 402, 402, 402, 405, 405, 407, 409, 411, 411, 414, 414, 415, 415, 416, 417, 420, 420, 420, 420, 425, 426, 426, 428, 428, 428, 435, 435, 438, 442, 449, 449, 449, 452, 461, 461, 465, 467, 467, 471, 471, 473, 477, 478, 481, 482, 484, 485, 485, 490, 507, 514, 514, 517, 517, 524, 526, 528, 528, 534, 534, 541, 546, 548, 577, 581, 581, 584, 584, 585, 587, 587, 590, 595, 607, 607, 614, 620, 620, 623, 626, 643, 662, 672, 701], "X": [108, 108, 114, 115, 146, 156, 168, 170, 170, 178, 180, 186, 222, 224, 224, 227, 228, 230, 248, 250, 254, 254, 255, 256, 257, 260, 261, 262, 263, 263, 264, 266, 267, 269, 270, 270, 279, 280, 281, 283, 284, 285, 288, 290, 291, 292, 293, 293, 296, 300, 303, 309, 313, 314, 314, 316, 318, 320, 336, 337, 338, 339, 340, 340, 344, 346, 347, 348, 350, 352, 354, 355, 355, 356, 358, 359, 359, 359, 360, 360, 360, 362, 363, 363, 370, 371, 372, 377, 380, 380, 383, 383, 384, 384, 385, 386, 387, 387, 391, 393, 394, 394, 395, 395, 396, 398, 399, 400, 400, 401, 404, 404, 405, 405, 409, 412, 413, 414, 414, 414, 416, 416, 417, 419, 420, 420, 420, 424, 424, 426, 427, 428, 429, 433, 437, 438, 440, 448, 448, 450, 453, 464, 465, 465, 466, 466, 472, 474, 476, 478, 479, 479, 483, 483, 483, 484, 484, 505, 517, 517, 518, 518, 527, 528, 529, 529, 531, 533, 533, 544, 557, 574, 578, 581, 581, 582, 587, 587, 587, 589, 599, 612, 613, 614, 616, 616, 622, 630, 639, 660, 678, 697], "M": [128, 128, 129, 139, 145, 145, 162, 162, 174, 174, 182, 182, 201, 216, 236, 236, 238, 238, 239, 244, 246, 249, 249, 251, 251, 251, 254, 255, 256, 261, 262, 262, 267, 267, 282, 282, 283, 284, 284, 285, 285, 286, 286, 289, 289, 290, 294, 299, 300, 302, 302, 303, 305, 305, 305, 308, 308, 313, 322, 322, 322, 323, 325, 339, 351, 351, 352, 360, 360, 361, 363, 364, 364, 364, 367, 367, 367, 367, 369, 374, 374, 376, 376, 377, 377, 379, 380, 380, 382, 385, 385, 386, 386, 386, 390, 390, 392, 392, 392, 392, 394, 395, 399, 399, 400, 400, 401, 402, 407, 407, 407, 407, 407, 407, 408, 409, 409, 409, 410, 413, 414, 416, 416, 417, 420, 420, 420, 421, 422, 423, 423, 423, 428, 429, 435, 437, 437, 437, 439, 442, 442, 444, 444, 446, 446, 464, 464, 466, 468, 475, 475, 482, 482, 484, 487, 496, 496, 496, 507, 514, 517, 517, 535, 535, 541, 543, 543, 543, 544, 550, 550, 551, 555, 558, 559, 559, 560, 568, 583, 588, 611, 616, 620, 620, 623, 628, 628, 661, 671, 671, 673, 709], "R": [129, 131, 132, 132, 136, 149, 163, 166, 175, 176, 176, 184, 206, 215, 236, 237, 238, 238, 243, 244, 244, 246, 248, 248, 249, 249, 250, 256, 259, 261, 262, 265, 267, 268, 282, 284, 284, 284, 285, 286, 286, 287, 287, 288, 290, 291, 292, 293, 299, 301, 303, 304, 305, 306, 308, 308, 312, 313, 313, 321, 322, 323, 325, 326, 352, 353, 354, 358, 359, 360, 361, 362, 362, 363, 364, 367, 367, 372, 372, 373, 374, 374, 374, 378, 378, 380, 381, 381, 382, 383, 385, 387, 389, 390, 391, 392, 392, 393, 393, 394, 396, 397, 398, 398, 398, 398, 399, 401, 402, 405, 405, 406, 409, 409, 410, 410, 410, 411, 411, 414, 414, 414, 415, 418, 419, 420, 420, 421, 421, 421, 422, 423, 423, 427, 432, 436, 437, 438, 439, 442, 444, 445, 446, 452, 453, 465, 467, 471, 472, 472, 474, 474, 477, 481, 483, 496, 496, 499, 510, 514, 518, 518, 537, 538, 538, 539, 542, 544, 545, 547, 547, 548, 555, 555, 556, 566, 568, 568, 583, 591, 608, 613, 618, 622, 622, 630, 631, 656, 667, 676, 677, 706], "A": [136, 136, 139, 144, 155, 155, 171, 175, 175, 175, 179, 179, 179, 179, 183, 184, 204, 204, 211, 213, 221, 221, 272, 273, 273, 273, 273, 275, 275, 276, 276, 277, 277, 277, 278, 279, 279, 282, 290, 291, 291, 292, 300, 305, 314, 314, 317, 317, 319, 319, 319, 319, 320, 321, 322, 323, 323, 323, 323, 324, 324, 324, 324, 324, 325, 325, 325, 325, 325, 326, 330, 352, 354, 354, 355, 355, 360, 364, 365, 365, 365, 370, 370, 371, 374, 374, 377, 377, 387, 387, 387, 388, 393, 393, 393, 394, 394, 394, 394, 396, 396, 398, 399, 400, 400, 407, 408, 408, 410, 411, 411, 411, 414, 416, 418, 418, 420, 422, 422, 423, 423, 423, 423, 424, 424, 425, 425, 428, 430, 431, 431, 431, 432, 435, 436, 436, 437, 437, 437, 438, 444, 444, 446, 446, 446, 447, 447, 447, 448, 449, 449, 454, 457, 457, 461, 480, 480, 481, 538, 538, 540, 543, 543, 543, 544, 545, 545, 552, 552, 552, 552, 554, 555, 556, 556, 556, 560, 563, 566, 568, 576, 576, 578, 610, 664, 668, 668, 669, 669, 670, 676, 718]}, "dispersion_cm-1": {"(ζ, 0, 0)": {"ζ = 0": [0, 0, 0, 140, 145, 145, 168, 168, 169, 212, 215, 215, 217, 217, 217, 220, 231, 231, 243, "…", 616, 637, 638, 652, 711], "ζ = 1/4*": [59, 59, 86, 137, 141, 149, 166, 168, 169, 186, 196, 218, 218, 226, 226, 228, "…", 626, 638, 652, 663, 706], "ζ = 1/2": [108, 108, 114, 115, 146, 156, 168, 170, 170, 178, 180, 186, 222, 224, 224, "…", 630, 639, 660, 678, 697]}, "(ζ, ζ, 0)": {"ζ = 0": [0, 0, 0, 140, 145, 145, 168, 168, 169, 212, 215, 215, 217, 217, 217, 220, 231, 231, 243, "…", 616, 637, 638, 652, 711], "ζ = 1/4*": [70, 84, 124, 138, 143, 146, 166, 168, 173, 185, 186, 197, 210, 211, 221, "…", 639, 652, 656, 670, 707], "ζ = 1/2": [128, 128, 129, 139, 145, 145, 162, 162, 174, 174, 182, 182, 201, 216, 236, 236, 238, 238, 239, 244, "…", 628, 628, 661, 671, 671, 673, 709]}, "(0, 0, ζ)": {"ζ = 0": [0, 0, 0, 140, 145, 145, 168, 168, 171, 212, 215, 215, 217, 217, 217, 220, 231, 231, 243, 243, 248, 254, 255, "…", 616, 637, 638, 652, 713], "ζ = 1/4*": [59, 59, 85, 142, 142, 143, 164, 164, 171, 196, 196, 218, 218, 218, 223, 231, 236, 236, 236, 238, 250, 250, "…", 623, 640, 652, 661, 708], "ζ = 1/2": [105, 105, 120, 120, 146, 150, 160, 160, 173, 187, 187, 195, 222, 223, 223, 226, 229, 229, 229, 248, 254, 254, "…", 626, 643, 662, 672, 701]}}, "density_of_states": {"bin_width_cm-1": 40, "percent_of_modes": [0, 0, 1, 2, 3, 4, 9, 11, 10, 15, 17, 8, 4, 6, 5, 3, 2, 1]}, "mean_frequency_cm-1": 388, "mean_frequency_by_element_cm-1": {"Mg": 346, "Cd": 170, "Zn": 184, "O": 442}, "debye_temperature_of_the_mean_frequency_K": 745, "widest_gap_cm-1": 17, "branch_groups": [{"branches": 191, "range_cm-1": [0, 680], "kinetic_energy_percent": {"O": 50, "Mg": 47}}, {"branches": 1, "range_cm-1": [697, 718], "kinetic_energy_percent": {"O": 64, "Mg": 36}}], "zero_point_energy_meV_per_atom": 72.2, "vibrational_free_energy_meV_per_atom": {"50 K": 72, "100 K": 72, "200 K": 67, "298 K": 56, "600 K": -14, "1000 K": -162}, "vibrational_entropy_J_per_K_mol_atoms": {"50 K": 0.2, "100 K": 1.6, "200 K": 7.8, "298 K": 14.3, "600 K": 29.1, "1000 K": 41.3}, "isochoric_heat_capacity_J_per_K_mol_atoms": {"50 K": 0.6, "100 K": 4.5, "200 K": 13.7, "298 K": 18.6, "600 K": 23.1, "1000 K": 24.2}, "isochoric_specific_heat_at_298_K_J_per_g_K": 0.839, "mean_on_site_force_constant_N_per_m": {"Mg": 187, "Cd": 244, "Zn": 153, "O": 195}, "rms_displacement_along_one_axis_at_298_K_Å": {"Mg": 0.064, "Cd": 0.058, "Zn": 0.067, "O": 0.064}, "rms_displacement_along_one_axis_at_0_K_Å": {"Mg": 0.047, "Cd": 0.032, "Zn": 0.039, "O": 0.051}, "rms_displacement_by_axis_at_298_K_Å": {"Mg": {"c": 0.064, "perpendicular to c": 0.064}, "Cd": {"c": 0.058, "perpendicular to c": 0.058}, "Zn": {"c": 0.069, "perpendicular to c": 0.066}, "O": {"c": 0.064, "perpendicular to c": 0.064}}}, "structure": {"cell": {"a": 8.455, "c": 8.458}, "sites": [["Mg", "1a", 0, 0, 0], ["Mg", "1c", 0.5, 0.5, 0], ["Mg", "2e", 0, 0.5, 0.5], ["Mg", "2f", 0, 0.5, 0], ["Mg", "4j", 0.2502, 0.2502, 0], ["Mg", "4k", 0.2524, 0.2524, 0.5], ["Mg", "8s", 0.2524, 0, 0.2477], ["Mg", "8t", 0.2503, 0.5, 0.2498], ["Cd", "1b", 0, 0, 0.5], ["Zn", "1d", 0.5, 0.5, 0.5], ["O", "2g", 0, 0, 0.2364], ["O", "2h", 0.5, 0.5, 0.2463], ["O", "4i", 0, 0.5, 0.248], ["O", "4l", 0.2519, 0, 0], ["O", "4m", 0.2635, 0, 0.5], ["O", "4n", 0.2503, 0.5, 0], ["O", "4o", 0.2492, 0.5, 0.5], ["O", "8r", 0.2499, 0.2499, 0.2505]], "relaxed_in": "r²SCAN", "starting_structure": "a calculated one from the Materials Project"}, "ground_state": {"method": "r²SCAN", "program": "dft", "energy_above_hull_meV_per_atom": 17, "magnetic_order": "none"}, "notes_on_the_results": {"notes": ["The zone's boundary is listed only where a wave doubles the cell. The softest mode there has 36% of its kinetic energy on Cd, 31% on Mg, 21% on O and 12% on Zn, and moves the atoms mostly perpendicular to c. Cd moves furthest."]}, "run_times": {"this_property": ["r²SCAN single point (64 atoms, 16 k-points): 52 s on 4 vCPUs (AMD EPYC).", "r²SCAN single point, 148 runs: from 14 s (64 atoms, 16 k-points) to 77 s (128 atoms, 8 k-points) on 16 vCPUs, summing to 73 min.", "r²SCAN DFPT permittivity and Born charges with their ground state (64 atoms, 3×3×3 k-mesh, further k-points of its own for the field's response): 51 s on 16 vCPUs (AMD EPYC).", "phonopy, phonon spectrum and thermal properties from given force constants (64 atoms): 11 s on 4 vCPUs (AMD EPYC).", "phonopy, phonon density of states from given force constants (64 atoms): 4 s on 4 vCPUs (AMD EPYC).", "phonopy, phonon dispersion from given force constants (64 atoms): 3 s on 4 vCPUs (AMD EPYC).", "Together these used 20 vCPU-hours."]}}